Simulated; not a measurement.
{"property": "capture of carriers at a defect's level", "host": "α-quartz SiO₂", "formula": "SiO2", "space_group": "P3_221", "defect": "S on a site of O next to an interstitial Li", "symbol": "S_O–Li_i", "level": "(0/-1)", "series": ["Capture at the levels of S_O–Li_i in α-quartz SiO₂", "Capture at the (0/-1) level of S_O in α-quartz SiO₂, alone and with a neighbouring defect", "Capture at the (0/-1) level of Li_i in α-quartz SiO₂, alone and with a neighbouring defect"], "method": "Every value is calculated by DFT, and not measured, in our plane-wave PAW DFT code. Each is under its method's name: the screened hybrid HSE06; DD-r²SCAN, which is r²SCAN with a share of 1/ε∞ = 0.417 of unscreened exact exchange; the middle-range hybrid HISS; or plain r²SCAN, whose gap is too narrow. The cell has 144 sites, on r²SCAN's lattice, with one mean-value k-point and smooth cutoffs centred on 510 eV (HSE06 and HISS) and 540 eV (DD-r²SCAN and r²SCAN). Each charge's start came from a search of many sites, shapes and spins in r²SCAN and HSE06, on an earlier build. HSE06 relaxed those starts. To find two states that a downhill path joins, one charge's structure is then given the other charge and relaxed. Each method relaxed both states at those spins, and followed each along the line through the minima, with closed shells kept unpolarised. Lower electronic states were searched for at both minima's structures, and not at the other points. The points take a looser SCF tolerance than the default, which moved a test's energy by under 0.2 meV. Where the carrier leaves its orbital on the defect, the difference of the two curves is extended as a straight line. Levels have Kumagai and Oba's correction (Phys. Rev. B 89, 195205), and count from that method's own band edges. The ions beyond the cell are added, as a second vibration that a point charge displaces, to the relaxation energies, Huang–Rhys factors, light, barriers and cross-sections. Cross-sections follow Alkauskas, Yan and Van de Walle (Phys. Rev. B 90, 075202), on each method's anharmonic curves. All take HSE06's electron–phonon coupling with the bands within 26 meV of the edge, uncorrected for the cell's charge, and a point charge's Sommerfeld factor at HSE06's harmonic mean mass. That analysis is by our own code. There is no spin–orbit coupling, dispersion term, vibrational entropy or narrowing of the gap by vibrations.", "lab_check": {"result": "This kind missed most of the marks that were set before it was compared with measurements. Only its levels passed. The figures are HSE06's, mostly for Si, Ge and GaN, and no gate oxide or silicon nitride was checked.", "levels": "Passed in HSE06 and DD-r²SCAN, and missed in the other two. 55 of 57 were found, and missed by 0.13 eV on average (10% of the gap), and by up to 0.67. DD-r²SCAN's missed by 0.13, HISS's by 0.18 and r²SCAN's by 0.28. Differences within a host missed by 0.14 eV, which is 90% of their mean size, though those over 0.2 eV had the right sign in 93% of pairs. The only three in oxides (Ga₂O₃ and ZnO) were all about 0.4 eV too shallow (34 to 71% of their depth). HSE06's gaps of GaN and AlN are 8% too narrow, and the other hybrids' 5 to 16% too wide. Oxides' gaps may be further off.", "relaxation_energies": "Missed. 20 were too large by 0.17 eV on average (53% of the measured mean), as an offset and not a factor, and the other hybrids' were larger still. In GaN about 0.07 eV of that comes from how the measured ones are defined. Changes within a host were good to 28%, and those over 0.1 eV had the right sign in 96% of pairs. Ten phonon energies were 37% too low, largely as they leave out the ions beyond the cell.", "light": "Missed. All 16 energies were too low, by 0.45 eV on average (17%; DD-r²SCAN's missed by 12% and HISS's by 11%) and by up to 1.3 in ZnO, though changes over 0.2 eV within a host all had the right sign. Ten widths in GaN were within 11% on average, but their order was unreliable.", "cross_sections": "Missed badly. 30 of 44 got a value. The 16 that release under three times their relaxation energy were off by a median factor of 10, and by up to 10⁵. The other 14 were off by a median factor of about 6,000, and by up to 10¹⁰ or more, nearly all too low, as were all 7 at attractive centres.", "barriers": "Missed. The cross-sections' own had a value for only 11, which missed by 0.02 eV on average, or as much as their size. Of the 16 classical barriers on the curves, 8 were under 0.1 eV, and the rest were 0.12 to 2.3 eV. So a high barrier or a small cross-section here doesn't show that the real capture is slow."}, "known_error": "A random sample, of 69 levels of 25 defects, was repeated in HSE06 in a cell about twice as large, at one k-point. In gaps over 2 eV the levels moved by 0.3% of the gap on average, the relaxation energies by 1.5% of their mean and the barriers by 5% of theirs. In narrower gaps those were 1.3%, 7% and 27%, the last mostly in a few cases. Cross-sections typically moved under twofold, but at worst by over 10⁵ (in Ge). By the later, fuller set of those repeats, about one in nine distances between the minima, and one in seven Huang–Rhys factors, moved by 10% or more. Searching 26 crossings in all coordinates changed their barriers by about 20% of their mean, and lowered 5 by over 0.1 eV. In a small cell, VASP's HSE06 repeated 172 sums of the two relaxation energies to 0.3% of their mean in the wider gaps, and to 0.5% in the narrower. In one more it ended in another electronic state, and was 55% higher. A barrier that rests on an extended curve is rough. Searching 61 defects again, with three times the random moves, found a lower state at 7 of their 183 stable charges (4%).", "definitions": "Q is the mass-weighted distance along the straight line from the higher charge's minimum (x = 0) to the lower's (x = 1). A charge's relaxation energy is its energy at the other's structure above its own minimum. Its phonon energy is from the cell's curvature along Q about that minimum, and its Huang–Rhys factor counts the phonons in its relaxation. A barrier on the curves is the least classical energy at which the two states meet, with the carrier at its band's edge. Tunnelling or a crossing off the line can make a real activation energy far lower, and a repulsive centre's field adds to it. Marcus's is (released − λ)²/4λ, for the mean relaxation energy λ, where the two are within twofold. A capture is inverted if it releases more than the final charge's relaxation energy. Light's energies are vertical ones, between the level and that band's edge. They're given where they lie in the gap and both charges keep the carrier on the defect, and don't show that it glows. A width is at half height, for a Gaussian. It takes one vibration along the line for all those in the cell, and so is narrower than they would give wherever soft and stiff ones both take part. A cross-section is for direct capture by many phonons alone, into one final structure, and is the coefficient over √(3kT/m), with the density-of-states mass. It leaves out capture through excited or hydrogen-like states, other vibrations, Auger capture and light, so a real one can be far larger. The carrier is taken to be in its band, though many oxides trap holes by themselves. A host's atom between the sites, with an empty site beside it, has sometimes just swung aside by about 1 Å, with its bonds whole. A small v is a vacancy.", "notes_with_values_in_HSE06_unless_they_name_another_method": ["Some of these results are doubtful; see the notes after them."], "band_gap_eV": {"HSE06": 7.82, "DD-r²SCAN": 10.58, "HISS": 8.97, "r²SCAN": 6.61}, "level_above_valence_band_eV": {"HSE06": 5.43, "DD-r²SCAN": 7.42, "HISS": 6.31, "r²SCAN": 4.66}, "distance_between_the_minima_u½Å": {"HSE06": 5.55, "DD-r²SCAN": 5.08, "HISS": 5.79, "r²SCAN": 5.61}, "longest_move_of_an_atom_Å": {"HSE06": 0.45, "DD-r²SCAN": 0.41, "HISS": 0.44, "r²SCAN": 0.44}, "part_of_each_relaxation_energy_from_ions_beyond_the_cell_eV": 0.33, "states": [{"charge": 0, "net_spin_μB": 1, "structure_in_HSE06": "One Si lies between the sites, with 3 O at 1.58 to 1.66 Å and 1 Li at 2.61 Å. One S lies 0.57 Å from a 2-fold site of O, with 1 Si at 2.01 Å and 1 Li at 2.19 Å. One Li lies between the sites, with 3 O at 1.91 to 2.11 Å, 1 S at 2.19 Å and 1 Si at 2.61 Å. A 4-fold site of Si is empty, 1.34 Å from the Si, 1.81 Å from the S and 1.69 Å from the Li.", "relaxation_energy_eV": {"HSE06": 2.13, "DD-r²SCAN": 2.28, "HISS": 2.47, "r²SCAN": 2.07}, "phonon_energy_meV": {"HSE06": 23, "DD-r²SCAN": 25, "HISS": 23, "r²SCAN": 23}, "Huang_Rhys_factor": {"HSE06": 81.0, "DD-r²SCAN": 82.0, "HISS": 94.0, "r²SCAN": 77.0}}, {"charge": -1, "net_spin_μB": 0, "structure_in_HSE06": "One Si lies between the sites, with 3 O at 1.63 to 1.73 Å. One S lies 0.61 Å from a 2-fold site of O, with 1 Si at 2.00 Å and 1 Li at 2.20 Å. One Li lies between the sites, with 3 O at 1.93 to 2.01 Å and 1 S at 2.20 Å. A 4-fold site of Si is empty, 1.79 Å from the Si, 1.85 Å from the S and 1.48 Å from the Li.", "relaxation_energy_eV": {"HSE06": 1.87, "DD-r²SCAN": 1.93, "HISS": 1.96, "r²SCAN": 1.73}, "phonon_energy_meV": {"HSE06": 25, "DD-r²SCAN": 26, "HISS": 25, "r²SCAN": 25}, "Huang_Rhys_factor": {"HSE06": 63.0, "DD-r²SCAN": 64.0, "HISS": 67.0, "r²SCAN": 58.0}}], "electron_capture": {"reaction": "S_O–Li_i(0) + e⁻ → S_O–Li_i(-1)", "centre": "neutral", "energy_released_eV": {"HSE06": 2.39, "DD-r²SCAN": 3.16, "HISS": 2.66, "r²SCAN": 1.95}, "barrier_on_the_curves_eV": {"HSE06": 0.06, "r²SCAN": 0.01}, "Marcus's_barrier_eV": {"HSE06": 0.02, "DD-r²SCAN": 0.13, "HISS": 0.02, "r²SCAN": 0.0}, "emitted_light_eV": {"HSE06": 0.52, "DD-r²SCAN": 1.23, "HISS": 0.71, "r²SCAN": 0.22}, "its_width_at_0_K_eV": {"DD-r²SCAN": 0.62}, "absorbed_light_that_frees_the_carrier_eV": {"HSE06": 4.52, "DD-r²SCAN": 5.44, "HISS": 5.13, "r²SCAN": 4.01}, "doubts_on_the_cross_section": "In HSE06 and HISS the curves cross close to the minimum at which the coupling was taken, where a coupling that is linear in the move vanishes, so the cross-section may be off tenfold or more, mostly by being too small. With the coupling at S_O–Li_i(-1) instead, HSE06 gives 4.7e-14 cm², though that coupling may be another orbital's.", "direct_multiphonon_cross_section_at_300_K_cm²": {"HSE06": 2.4e-15, "DD-r²SCAN": 4e-17, "HISS": 1.1e-15}, "its_range_among_the_hybrids_in_decades": 1.8, "in_HSE06": {"coupling_eV_per_u½Å": 0.14, "coupling_taken_at": "S_O–Li_i(0)", "Sommerfeld_factor_at_300_K": 1.0, "coefficient_at_300_K_cm³_per_s": 4e-08, "cross_section_cm²": {"150 K": 1.5e-15, "450 K": 3.2e-15}, "its_activation_energy_near_300_K_eV": 0.02}}, "hole_capture": {"reaction": "S_O–Li_i(-1) + h⁺ → S_O–Li_i(0)", "centre": "attractive", "energy_released_eV": {"HSE06": 5.43, "DD-r²SCAN": 7.42, "HISS": 6.31, "r²SCAN": 4.66}, "barrier_rests_on_an_extended_curve_in": "HSE06, DD-r²SCAN and HISS", "barrier_on_the_curves_eV": {"HSE06": "1.9 to over 2.5, by where the extension begins", "DD-r²SCAN": "over 2.5", "HISS": "over 2.5", "r²SCAN": "not found, as too few points count"}, "Marcus's_barrier_eV": {"HSE06": 1.47, "DD-r²SCAN": "over 2.5", "HISS": 1.9, "r²SCAN": 1.01}, "emitted_light_eV": {"HSE06": 3.3, "DD-r²SCAN": 5.14, "HISS": 3.84, "r²SCAN": 2.6}, "its_width_at_0_K_eV": {"DD-r²SCAN": 0.71, "HISS": 0.66, "r²SCAN": 0.57}, "absorbed_light_that_frees_the_carrier_eV": {"HSE06": 7.3, "DD-r²SCAN": 9.35, "HISS": 8.27, "r²SCAN": 6.39}, "doubts_on_the_cross_section": "An attractive centre often captures much faster through its hydrogen-like states.", "direct_multiphonon_cross_section_at_300_K_cm²": {"DD-r²SCAN": "under 1e-24", "HISS": "under 1e-24"}, "in_HSE06": {"coupling_eV_per_u½Å": 0.0045, "coupling_taken_at": "S_O–Li_i(0)", "Sommerfeld_factor_at_300_K": 63.0}}, "agreement_between_methods": {"the_level_lies": {"in the gap's upper half": "HSE06, DD-r²SCAN, HISS and r²SCAN"}, "the_lower_barrier_on_the_curves_is": {"the electron's": "DD-r²SCAN and HISS"}, "the_electron's_capture_is": {"inverted": "HSE06, DD-r²SCAN, HISS and r²SCAN"}, "the_hole's_capture_is": {"inverted": "HSE06, DD-r²SCAN, HISS and r²SCAN"}, "range_of_λ_among_the_hybrids_as_percent_of_its_mean": 10}, "atoms_in_HSE06": {"orbital_that_takes_the_carrier": "By Löwdin's projections at x = 0.5 and one k-point, which can make like atoms differ, it has 61% on Si1 (mostly p), 5% on O1 (mostly p) and 5% on O3 (mostly p), and 1% on the half of the atoms that is furthest from the defect.", "columns": "atom | place at x = 0, in Å from the defect's middle | move to x = 1, in Å | moments at x = 0 and 1, in μB | Bader charges likewise", "nearest_atoms": ["Si1 | -1.32 0.73 0.69 | -0.38 0.18 0.15 | 0.57 0.00 | 2.55 1.91", "S1 | 1.61 -0.04 0.00 | -0.02 -0.22 -0.05 | 0.00 0.00 | -1.46 -1.46", "Li1 | -0.14 -1.02 -0.86 | -0.27 0.21 0.13 | 0.01 0.00 | 0.89 0.89", "O1 | -0.31 1.67 1.46 | 0.00 -0.06 -0.11 | 0.07 0.00 | -1.69 -1.69", "O2 | -1.28 0.75 -0.97 | -0.17 0.08 0.10 | 0.07 0.00 | -1.69 -1.69", "O3 | -1.06 -0.90 0.94 | -0.22 0.13 0.06 | 0.07 0.00 | -1.70 -1.70", "O4 | -0.73 -2.26 -2.19 | 0.00 0.05 0.05 | 0.00 0.00 | -1.69 -1.69", "Si2 | 2.53 0.62 -1.66 | -0.04 -0.07 0.01 | 0.00 0.00 | 3.21 3.20", "Si3 | -4.05 2.54 1.96 | 0.25 -0.21 -0.10 | 0.03 0.00 | 3.35 3.24", "O5 | -4.99 3.66 2.61 | 0.17 -0.16 -0.09 | 0.00 0.00 | -1.67 -1.66"]}, "curves_in_HSE06": {"columns": "x | Q in u½Å | the cell's energy in eV above its own minimum, of S_O–Li_i(0) | of S_O–Li_i(-1). Brackets mark a point that the curve leaves out, as one charge's electrons are changing their state there or before it, and a dash one that wasn't obtained.", "points": ["-1.11 | -6.18 | 2.608 | (5.691)", "-0.83 | -4.60 | 1.410 | 4.345", "-0.55 | -3.06 | 0.609 | 3.243", "-0.27 | -1.50 | 0.144 | 2.305", "0.00 | 0.00 | 0.000 | 1.535", "0.25 | 1.39 | 0.120 | 0.938", "0.50 | 2.78 | 0.477 | 0.461", "0.75 | 4.17 | 1.067 | 0.129", "1.00 | 5.55 | (1.799) | 0.000", "1.27 | 7.05 | (2.527) | 0.198", "1.46 | 8.09 | (3.089) | 0.641", "1.64 | 9.14 | – | 1.449", "1.82 | 10.11 | – | 2.662"]}, "host_crystal": {"primitive_cell_Å": ["4.9192 0.0000 0.0000", "-2.4596 4.2602 0.0000", "0.0000 0.0000 5.4160"], "supercell_matrix": [[-2, 1, 0], [-2, -3, 0], [2, 1, 2]], "nearest_image_Å": 13, "means_over_directions_in_r²SCAN": {"optical_permittivity": 2.4, "static_permittivity": 4.5, "mean_longitudinal_optical_phonon_meV": 124}, "masses_of_one_band_and_valley_in_HSE06": {"electron": {"density_of_states": 0.49, "harmonic_mean": 0.49}, "hole": {"density_of_states": 4.2, "harmonic_mean": 3.0}}}, "notes_on_the_results": {"notes_with_values_in_HSE06_unless_they_name_another_method": ["S_O–Li_i(0) is never the lowest charge (a negative U), by at least 0.72 eV: +1 and -1 are equal at 6.15 eV from the valence band's edge.", "In HSE06 the range of the hole's barrier includes an extension from a point at which two orbitals seem to mix, which tends to be too high.", "In HSE06 the carrier changes its orbital on the defect between the minima. The curves keep to one orbital, so barriers beyond that change are less sure.", "In r²SCAN the carrier moves to other atoms on the way to the valence band, and the curves follow it. Its first orbital might give a lower barrier.", "A level that involves a strongly relaxed state can depend on the cell. "]}, "run_times": ["HSE06 relaxation and search for lower electronic states in our DFT code, 3 runs (145 atoms): 20 to 34 s each on one H100.", "HSE06 in our DFT code: both charges' relaxations, the points of both curves, and the searches for lower electronic states (145 atoms): 174 s on one H100.", "HSE06 relaxation of the perfect supercell, and band edges in the primitive cell, in our DFT code (144 atoms): 15 s on one H200.", "HSE06 electron–phonon couplings with the band edges in our DFT code (145 atoms): 111 s on one H100.", "DD-r²SCAN in our DFT code: both charges' relaxations, the points of both curves, and the searches for lower electronic states (145 atoms): 193 s on one H100.", "DD-r²SCAN relaxation of the perfect supercell, and band edges in the primitive cell, in our DFT code (144 atoms): 14 s on one H200.", "HISS in our DFT code: both charges' relaxations, the points of both curves, and the searches for lower electronic states (145 atoms): 162 s on one H100.", "HISS relaxation of the perfect supercell, and band edges in the primitive cell, in our DFT code (144 atoms): 24 s on one H200.", "r²SCAN in our DFT code: both charges' relaxations, the points of both curves, and the searches for lower electronic states (145 atoms): 563 s on 32 vCPUs (AMD EPYC 9755).", "r²SCAN relaxation of the perfect supercell, and band edges in the primitive cell, in our DFT code (144 atoms): 10 s on 32 vCPUs (AMD EPYC)."]}